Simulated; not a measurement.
{"formula": "Ge", "space_group": "Fd-3m", "property": "an insulator's quasiparticle gap, as photoemission measures it", "method": {"name": "a repeat of G₀W₀, starting from the crystal as relaxed in r²SCAN", "program": "VASP 6.6.1", "settings": {"start": "r²SCAN"}, "as_run": ["G₀W₀ was repeated only on a coarser k-mesh and with the smaller bases, with no estimate of the repeat's own error. The corrections for finer meshes and for the largest basis are our DFT code's in both results, and are unchecked."], "by_quantity": ["band gap, least direct gap: G₀W₀ from r²SCAN"], "the_first_calculation_in_general": "One step of many-body perturbation theory corrects a starting functional's band edges for screened exchange and correlation. Excitons, phonons and spin–orbit coupling, which usually lower absorption edges, are left out. Started from r²SCAN it averaged 0.1 eV above 24 simple solids' measured gaps, and started from HSE06 0.3, scattering by 0.2. From r²SCAN, shallow filled d levels left gaps too narrow, by 1.4 eV in CuCl and 0.5 in ZnO, probably partly because our basis is incomplete. Our DFT code calculates the quasiparticle levels. Our own scripts extrapolate them in plane waves and k-points, interpolate the corrections onto the crystal's denser bands, and for heavy atoms may estimate spin–orbit coupling from its effect in r²SCAN."}, "notes": ["VASP repeated G₀W₀ from r²SCAN on the ground state's structure, with its own PAW files, on 128 k-points. VASP also repeated the runs that extrapolate the basis, up to a cutoff of 400 eV in the screening, on a coarse mesh. The corrections for finer meshes and higher cutoffs are our DFT code's."], "caution": "Some of these results are doubtful; see the notes after them.", "values": {"band_gap_by_G₀W₀_from_r²SCAN_in_eV": 0.9, "least_direct_gap_by_G₀W₀_from_r²SCAN_in_eV": 0.94, "excess_of_the_least_direct_gap_over_the_band_gap_by_G₀W₀_from_r²SCAN_in_eV": 0.04}, "structure": {"origin_choice": 2, "cell": {"a": 5.673}, "sites": [["Ge", "8a", 0.125, 0.125, 0.125]], "relaxed_in": "r²SCAN", "starting_structure": "a measured one from the Crystallography Open Database"}, "notes_on_the_results": {"notes": ["Band gap by G₀W₀: 0.90 eV with VASP's runs in place of those of our DFT code, against 0.77 from our DFT code alone. The least direct gap is 0.94 eV, against 0.77.", "G₀W₀ was repeated only on a coarser k-mesh and with the smaller bases, with no estimate of the repeat's own error. The corrections for finer meshes and for the largest basis are our DFT code's in both results, and are unchecked."]}, "run_times": {"this_calculation": ["VASP, G₀W₀@r²SCAN quasiparticle energies with their ground state, 4 runs (2 atoms): from 30 s (2×2×2 k-mesh, 128 bands, 100 eV screening cutoff) to 3.2 min (128 k-points, 128 bands, 100 eV screening cutoff) on 16 vCPUs, summing to 7.5 min."]}}